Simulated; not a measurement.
{"formula": "HfTi3CN3", "space_group": "Pm-3m", "property": "electric field gradients and quadrupole couplings", "method": {"name": "r²SCAN", "program": "dft", "known_error": "In our tests on 74 crystals, 83 quadrupole couplings of various elements lay typically 10% from the measured ones, and within 25% four times in five, though small ones can be far off."}, "notes": ["The gradients are for atoms at rest. Vzz is the tensor's principal value of largest size. A coupling is the size of eQVzz/h, for the isotope's tabulated quadrupole moment Q (Stone, IAEA, INDC(NDS)-0833, 2021).", "Spin–orbit coupling is left out, which can move the gradients at and beside Hf. In our tests it moved some heavy elements' by next to nothing, and Bi's in Bi₂Se₃ by over half."], "caution": "Some of these results are doubtful; see the notes after them.", "values": {"sites": {"Hf": {"Vzz_1e21_V_per_m2": 0.0}, "Ti": {"Vzz_1e21_V_per_m2": -3.44, "asymmetry": 0.0, "isotope": "49Ti", "quadrupole_coupling_size_MHz": 20.5, "highest_NQR_line_MHz": 4.4}, "C": {"Vzz_1e21_V_per_m2": 0.0}, "N": {"Vzz_1e21_V_per_m2": -1.41, "asymmetry": 0.0, "Vzz_axis": "along ⟨100⟩ (towards a neighbouring Hf)", "isotope": "14N", "quadrupole_coupling_size_MHz": 0.695, "highest_NQR_line_MHz": 0.521}}}, "structure": {"cell": {"a": 4.343}, "sites": [["Hf", "1a", 0, 0, 0], ["Ti", "3c", 0, 0.5, 0.5], ["C", "1b", 0.5, 0.5, 0.5], ["N", "3d", 0.5, 0, 0]], "relaxed_in": "r²SCAN", "starting_structure": "a calculated one, made by putting other elements into a structure from the Materials Project or the Crystallography Open Database and relaxing it with the learned potential PET-OMat"}, "ground_state": {"method": "r²SCAN", "program": "dft", "energy_above_hull_meV_per_atom": 39, "magnetic_order": "none"}, "notes_on_the_results": {"notes": ["Among the atoms of N, Vzz lies along 3 different directions.", "By Löwdin's projections, N's p orbital along the axis of Vzz holds 1.46 electrons, and the two across it 1.42 each on average. These counts move charge from anions to cations, so they compare only between sites with like neighbours, and to about 0.03 electron. In our tests an imbalance of under 0.2 electron followed the gradient poorly.", "At Ti, a coarser mesh of k-points may change the gradient by up to a quarter, or by 0.04 × 10²¹ V/m² where it is small."]}, "run_times": {"this_property": ["r²SCAN single point with electric field gradients, 2 runs (8 atoms): 13 s (2,916 k-points) and 14 s (5,324 k-points) on 4 vCPUs (AMD EPYC).", "r²SCAN single point (8 atoms, 1,024 k-points): 7 s on 4 vCPUs (AMD EPYC).", "Together these used 2.3 vCPU-minutes."]}}